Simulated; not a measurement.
{"formula": "ThS", "space_group": "Fm-3m", "property": "relaxed structure and ground state", "method": {"name": "AM05", "program": "VASP 6.6.1", "in_general": "The crystal is relaxed with density functional theory in VASP, a plane-wave PAW code, using AM05, a GGA functional, with spin. DFT starts from a learned potential's guess (PET-MAD or PET-OMat) where that lies near the starting structure, and from the starting structure too where the guess goes far. A few collinear magnetic orders are tried wherever a moment survives, and the relaxation keeps the starting symmetry unless such an order lowers it. All this is at 0 K, for perfectly ordered crystals, without zero-point energy, spin–orbit coupling, a Hubbard U or long-range dispersion forces. VASP gives the energies, forces and stresses, and our own optimiser moves the atoms and the cell, with the stress corrected for the finite cutoff."}, "notes": ["Thorium has no stable isotope, so this crystal is radioactive."], "structure": {"cell": {"a": 5.651}, "sites": [["Th", "4a", 0, 0, 0], ["S", "4b", 0.5, 0.5, 0.5]], "relaxed_in": "AM05", "starting_structure": "a measured one from the Crystallography Open Database", "before_relaxation": {"space_group": "Fm-3m", "cell": {"a": 5.671}, "sites": [["Th", "4a", 0, 0, 0], ["S", "4b", 0.5, 0.5, 0.5]]}}, "values": {"volume_Å3_per_atom": 22.55, "density_g_per_cm3": 9.72, "band_gap_eV": 0.0, "magnetic_order": "none"}, "measured": ["Measured at an unlisted temperature: a = 5.671 Å (Lovell et al., Journal of Nuclear Materials 39, 303, 1971; COD 1538652). The relaxed volume is 1.1% smaller."], "notes_on_the_results": {"notes": ["Relaxed ThS: space group Fm-3m, 2 atoms in the primitive cell, 22.55 Å³ per atom, 9.72 g/cm³", "Neighbours: Th has 6 S at 2.83 Å and 12 Th at 4.00 Å [ThS₆ octahedron]. S has 6 Th at 2.83 Å.", "Elemental S couldn't be calculated in AM05, so there is no formation energy.", "Magnetism: no moments. No lower state came from starting with parallel spins. The first, coarse run had moments, which died in the relaxation.", "Band gap (AM05): none, so it is a metal. The density of states at the Fermi level, averaged over about 0.1 eV, is 0.66 per eV per atom."]}, "run_times": {"this_calculation": ["VASP, AM05 single point, 3 runs (2 atoms, light settings): from 10 s (1,024 k-points) to 21 s (1,024 k-points, spin-polarised) on 16 vCPUs, summing to 43 s.", "The learned potential PET-OMat, finite-difference Hessian to precondition DFT's relaxation, 3 runs (2 atoms): 8 to 11 s each on 4 vCPUs (Intel Xeon), summing to 29 s.", "VASP, AM05 relaxation, 3 runs (2 atoms): from 49 s (13×13×13 k-mesh, 3 steps) to 62 s (1,024 k-points, spin-polarised, 4 steps) on 16 vCPUs (AMD EPYC), summing to 2.8 min.", "VASP, AM05 single point with band energies (2 atoms, 1,024 k-points, bands at 96 k-points): 21 s on 16 vCPUs (AMD EPYC).", "Together these used 64 vCPU-minutes."]}}